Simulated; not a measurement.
{"formula": "LaSc2P3", "space_group": "P-3m1", "property": "band gap", "method": {"name": "HSE06, without phonons or spin–orbit coupling", "program": "dft", "known_error": "In our tests HSE06 closed several narrow gaps, of up to 0.3 eV, and an optical one of 0.75 eV. A zero can also be false where the real crystal has a lower symmetry."}, "structure": {"cell": {"a": 3.944, "c": 9.639}, "sites": [["La", "1a", 0, 0, 0], ["Sc", "2d", "1/3", "2/3", 0.3465], ["P", "1b", 0, 0, 0.5], ["P", "2d", "1/3", "2/3", 0.8063]], "relaxed_in": "r²SCAN", "starting_structure": "a calculated one from the Open Quantum Materials Database"}, "values": {"band_gap_eV": 0.0}, "ground_state": {"method": "r²SCAN", "program": "dft", "energy_above_hull_meV_per_atom": 69, "band_gap_eV": 0.0, "magnetic_order": "none"}, "run_times": {"this_property": ["HSE06 single point (6 atoms, 144 k-points): 15 s on 16 vCPUs (AMD EPYC)."]}}